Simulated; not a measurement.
{"formula": "BaDy2CoO5", "space_group": "Immm", "property": "band gap and magnetic moments under pressure", "method": {"name": "r²SCAN+U (U = 2.3 eV on Co), from cells of slightly less and more volume with the shape and atoms relaxed, at 0 K", "program": "our DFT code", "known_error": "In our tests of r²SCAN on nine mostly stiff crystals without moments, the gap's dE/d ln V was on average 1.0 eV from the measured one and its dE/dP 7 meV per GPa, though a soft crystal's error per GPa can be many times that, and those tests say nothing of a magnet's slopes; none of those tests used our PAW files with 4f in the core."}, "notes": ["With 4f held in the core, the band edges are those of the other electrons, and the real crystal may have a 4f level between them.", "The remaining notes are on the crystal's structure and ground state.", "A real form can lie above another if it is made at high pressure or temperature. DFT can also misrank two forms, as r²SCAN puts rutile above anatase, and hcp Co above bcc.", "Dy is calculated as trivalent, with its 4f electrons held in the core, so their moment and levels are left out. Its PAW file is pslibrary's, regenerated with an added f projector that was set by agreement with VASP.", "In our tests on oxides, the gap in r²SCAN with a U missed measured ones by 0.5 eV on average, and was about as often too wide as too narrow.", "r²SCAN+U can choose the wrong magnetic order, or give one to a crystal that really has none."], "caution": "The crystal's structure or ground state is in some doubt; see the notes after the results.", "structure": {"cell": {"a": 3.747, "b": 5.772, "c": 11.476}, "sites": [["Ba", "2a", 0, 0, 0], ["Dy", "4j", 0.5, 0, 0.2965], ["Co", "2c", 0.5, 0.5, 0], ["O", "2d", 0.5, 0, 0.5], ["O", "8l", 0, 0.241, 0.3491]], "relaxed_in": "r²SCAN+U (U = 2.3 eV on Co)", "starting_structure": "a measured one from the Crystallography Open Database"}, "values": {"gap_slope_with_pressure_meV_per_GPa": -26.9, "gap_slope_with_log_volume_eV": 3.9, "least_direct_gap_slope_with_log_volume_eV": 3.9, "log_moment_slope_with_log_volume": 0.06, "hydrostatic_bulk_modulus_GPa": 145}, "ground_state": {"method": "r²SCAN+U", "program": "our DFT code", "energy_above_hull_meV_per_atom": 12, "band_gap_eV": 2.38, "magnetic_order_without_4f_moments": "antiferromagnetic"}, "notes_on_the_results": {"notes": ["With 2% less and more volume (steps of 0.02 in ln V), and the shape and atoms relaxed, in the same magnetic order, the pressure changes by +3.03 and −2.77 GPa, which is a bulk modulus of 145 GPa. Each 1% of volume changes a by 0.30%, b by 0.36% and c by 0.34%.", "The r²SCAN+U gap changes by −79 meV when squeezed and by +77 meV when stretched, so dE/d ln V is 3.90 eV and dE/dP is −26.9 meV per GPa.", "The gap stays direct, so the least direct gap has nearly the same slope.", "The integral of the spin density's size, which is 0.33 μB per atom, changes by −0.12% when squeezed and by +0.11% when stretched, so d ln m/d ln V is 0.06.", "The remaining notes are on the crystal's structure and ground state.", "The crystal lies 12 meV per atom above another structure of this formula, one from the Materials Project in space group Pnma."]}, "run_times": {"this_property": ["Our DFT code, r²SCAN+U relaxation in a fixed cell, 7 runs (18 atoms, 180 k-points, spin-polarised): from 21 s (1 step) to 38 s (3 steps) on 16 vCPUs (AMD EPYC), summing to 3.6 min.", "Our DFT code, r²SCAN+U single point with band energies, 3 runs (18 atoms, 180 k-points, spin-polarised): from 18 s (bands at 58 k-points) to 32 s (bands at 47 k-points) on 16 vCPUs (AMD EPYC), summing to 72 s.", "Together these used 76 vCPU-minutes."]}}